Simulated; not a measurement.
{"formula": "Y3Ag2Ga4", "space_group": "C2/m", "property": "optical response and colour of a metal", "method": {"name": "r²SCAN", "program": "dft", "known_error": "In our tests on 21 metals, its reflectance near 633 nm missed the measured one by 4 percentage points in the median, but by 19 to 28 in copper, TiN and AuAl₂, and in an earlier test by 38 in VN."}, "notes": ["The spectrum is that of independent particles, without local fields or spin–orbit coupling. The free electrons' damping isn't calculated, but taken as 0.1 eV. The transitions between bands are smeared by 0.1 eV, and their lifetimes, which would smooth peaks and dips, are left out.", "A reflectance is a flat surface's at normal incidence, and the colour is that of its mirror reflection in daylight. They and ε are means over polarisations. The film is free-standing and has that mean ε, and the sunlight is AM1.5G. The sphere is far smaller than the wavelength, and a value for a range is a mean over photon energy. The dip is the lowest clear local minimum from 390 to 750 nm, and its place is only rough.", "r²SCAN puts the filled d bands of Ag too high, so any transitions from them begin too low, in a true metal by some tenths of an eV.", "The lowest plasmon is taken as the first energy at which ε₁ rises through zero with an ε₂ under 2, or under 5 if that zero is sharp. The strongest peak of energy loss can lie far higher. Over 8 eV ε₁ often grazes zero, so the plasmon can be many eV wide, and another zero could have counted. Its energy hasn't been tested against measurement."], "structure": {"cell": {"a": 10.646, "b": 4.506, "c": 8.488, "beta": 113.02}, "sites": [["Y", "2a", 0, 0, 0], ["Y", "4i", 0.33, 0, 0.3405], ["Ag", "4i", 0.3955, 0, 0.728], ["Ga", "4i", 0.0331, 0, 0.3697], ["Ga", "4i", 0.2584, 0, 0.9247]], "relaxed_in": "r²SCAN", "starting_structure": "a calculated one from the Alexandria database"}, "values": {"unscreened_plasma_energy_of_free_electrons_eV": 3.48, "least_unscreened_plasma_energy_over_polarisations_eV": 3.02, "polarisation_of_plasmon_and_onset": "in the direction in which the crystal conducts best", "lowest_plasmon_eV": 13.27, "interband_onset_eV": null, "reflectance_percent": {"450 nm": 46, "550 nm": 51, "633 nm": 55, "650 nm": 56}, "permittivity_at_633_nm": {"ε1": -3.1, "ε2": 17}, "dip_in_reflectance": {"wavelength_nm": 410, "reflectance_percent": 45}, "interband_ε2": {"0.5 eV": 36, "0.75 eV": 24, "1 eV": 25, "1.25 eV": 40, "1.5 eV": 28, "2 eV": 16, "3 eV": 12, "5 eV": 8.9}, "plasmonic_quality_−ε1/ε2_at_633_nm": 0.19, "colour_CIELAB": {"L*": 77, "a*": 0, "b*": 6, "C*": 6}, "sunlight_absorbed_by_an_opaque_piece_percent": 44, "daylight_through_a_10_nm_film_percent": 29, "width_of_hyperbolic_range_eV": 0.0, "absorption_of_a_small_sphere_in_water_um2_per_um3": {"400 to 700 nm": 17, "700 to 1350 nm": 4.5}, "mean_interband_ε2_from_800_to_2500_nm": 30}, "ground_state": {"method": "r²SCAN", "program": "dft", "energy_above_hull_meV_per_atom": 24, "magnetic_order": "none"}, "notes_on_the_results": {"notes": ["The free electrons' plasma energy is 3.48 eV (4.0 nearly perpendicular to the bc plane, 3.3 at 6° from c and 3.0 along b). The plasmon is given for light polarised in the direction in which the crystal conducts best. That polarisation's ε₁ first rises through zero at 0.81 eV, but with an ε₂ of 23 that is too damped to count as a plasmon. The lowest zero that is sharp, or has little loss, is the plasmon at 13.27 eV.", "Up to 8 eV, the mean ε₂ of the transitions between bands has a local peak of 42 at 1.2 eV. For light polarised in the direction in which the crystal conducts best, the ε₂ of the transitions between bands is already over 1 at 0.3 eV, the lowest energy that is looked at, so no onset is given. A clear window, in which it stays under 1 just above the plasmon, is looked for only where the plasmon lies under 5 eV.", "At 633 nm, by axis, ε is −11 + 18i at 54° from c, −0.08 + 15i at 31° from a and 1.3 + 18i along b. Depending on the polarisation, the reflectance runs from 49 to 65%, a contrast of 16 points.", "The absorption of a small sphere of it in water has no strong, clear peak between 0.5 and 5 eV, but rises to 63 μm² per μm³ by 5 eV. The sphere's plasmon needs ε₁ near −3.5 and a small ε₂.", "From 1.79 eV to 4.11 eV, ε₁ is negative for one polarisation and positive for another, and that is the widest of several such stretches. But to count as hyperbolic it has to be larger in size than ε₂ in both, and no such range is 0.05 eV wide. Within that stretch it comes nearest at 2.94 eV, where ε is −2.6 + 9.9i at 49° from a and 3.2 + 12i along b."]}, "run_times": {"this_property": ["r²SCAN single point with independent-particle optics (9 atoms, 375 k-points, 132 bands, k·p interpolation between the k-points): 58 s on 16 vCPUs (AMD EPYC)."]}}